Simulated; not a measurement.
{"formula": "FeNb3S6", "space_group": "P6_322", "property": "surface energy and work function", "of": {"face": "(0 0 0 1)", "termination": "half a plane of Fe, with 3 S at 1.50 Å beneath it as cut"}, "method": {"name": "r²SCAN on a slab", "program": "dft", "known_error": "In our r²SCAN tests on four faces of Fe and Ni, work functions were 0.25 to 1.0 eV too low, and Fe's mean surface energy matched measurement; other magnets' are untested."}, "notes": ["The slab was started in the crystal's magnetic order, and no other was tried at the face.", "The surface stress is rough: in our test on one face of a metal, it went from 0.8 to 1.9 N/m with the mesh and the thickness.", "The moments are sizes, for each element's outermost atoms, however deep those lie. Each is within a sphere whose radius is about 0.4 of its atom's shortest bond, so a change in that bond at the face changes the value by that alone.", "The cut leaves half of one plane on each side, and a face that ends in a whole plane can have very different values.", "The cut breaks 10.3 Fe–S (2.44 to 2.46 Å) and 3.4 Fe–Nb (3.09 Å) bonds per nm², for the two new faces together.", "The slab is bare and stoichiometric. A learned potential (PET-OMat) chose its cut and starting positions, from which r²SCAN relaxed it. A reconstruction may have been missed, and no other thickness was tried.", "The remaining notes are on the crystal's structure and ground state.", "Without a U, r²SCAN can turn an insulating sulfide or selenide with moments into a metal, as r²SCAN did GaV₄S₈ in our tests, though most such metals had no gap in HSE06 either.", "r²SCAN can give a metal moments that are too large, or that the real one lacks, and can choose the wrong order."], "caution": "The crystal's structure or ground state is in some doubt; see the notes after the results.", "structure": {"cell": {"a": 5.805, "c": 12.242}, "sites": [["Fe", "2c", "1/3", "2/3", 0.25], ["Nb", "2a", 0, 0, 0], ["Nb", "4f", "1/3", "2/3", 0.5021], ["S", "12i", -0.001, 0.3321, 0.6275]], "relaxed_in": "r²SCAN", "starting_structure": "a measured one from the Crystallography Open Database", "slab": {"atoms": 40, "thickness_A": 12.2, "surface_cell": {"a": 5.81, "b": 10.05, "gamma": 90.0}}}, "values": {"surface_energy_J_per_m2": 0.62, "work_function_eV": 4.36, "tensile_surface_stress_averaged_over_directions_N_per_m": -0.3, "outer_atoms_move_out_from_slab_middle_A": {"Fe": -0.39}, "moment_within_spheres_of_topmost_atoms_μB": {"Fe": 2.97}, "their_moment_within_spheres_in_the_crystal_μB": {"Fe": 3.26}}, "ground_state": {"method": "r²SCAN", "program": "dft", "energy_above_hull_meV_per_atom": 0, "magnetic_order": "antiferromagnetic"}, "notes_on_the_results": {"notes": ["Another cut of this face gives 0.69 J/m², as the mean of its two sides.", "The remaining notes are on the crystal's structure and ground state.", "In its magnetic order, a distortion shifts atoms by up to 0.01 Å, which is averaged out in the structure that is given."]}, "run_times": {"this_property": ["The learned potential PET-OMat, first guess at the structure, which DFT may not use (40 atoms): 9 s on 4 vCPUs (AMD EPYC).", "The learned potential PET-OMat, screening and relaxations of candidate slabs, 5 runs: from 9 s (at most 96 atoms) to 2.6 min (at most 153 atoms, 3 faces) on 16 vCPUs (AMD EPYC), summing to 7.3 min.", "r²SCAN relaxation in a fixed cell (40 atoms, 28 k-points, spin-polarised, cell with vacuum, 5 steps): 15 s on one H100 GPU.", "r²SCAN relaxation in a fixed cell (40 atoms, 28 k-points, spin-polarised, cell with vacuum, 7 steps): 5.8 min on 16 vCPUs (AMD EPYC).", "r²SCAN single point (40 atoms, 60 k-points, spin-polarised, cell with vacuum): 4.0 min on 16 vCPUs (AMD EPYC).", "r²SCAN single point (40 atoms, 360 k-points, spin-polarised): 7.0 min on 32 vCPUs (AMD EPYC).", "r²SCAN single point (40 atoms, 60 k-points, spin-polarised, cell with vacuum): 16 s on one H100 GPU.", "r²SCAN relaxation in a fixed cell, 3 runs (120 atoms, 12 k-points, spin-polarised, cell with vacuum): from 11 min (6 steps) to 25 min (7 steps) on 32 vCPUs (Intel Xeon), summing to 50 min.", "r²SCAN relaxation in a fixed cell, 2 runs (80 atoms, 21 k-points, spin-polarised, cell with vacuum): 27 min (12 steps) and 59 min (21 steps) on 16 vCPUs (Intel Xeon).", "r²SCAN single point, 7 runs (spin-polarised): from 4.6 min (40 atoms, 260 k-points) to 31 min (120 atoms, 20 k-points, cell with vacuum) on 16 vCPUs, summing to 1.8 h.", "Together these used 87 vCPU-hours and 30 s of an H100.", "These runs were for 7 cuts of its faces together."]}}